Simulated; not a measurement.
{"formula": "La2Bi4O9", "space_group": "C2", "property": "spin–orbit splittings at the band edges", "method": {"name": "r²SCAN with spin–orbit coupling", "program": "dft", "known_error": "In our tests on 11 semiconductors with no atom heavier than tellurium, r²SCAN's split-off energies were typically 5% under the measured ones (in Carrier and Wei, arXiv:cond-mat/0403409), while its gaps are usually too narrow, and its spin splittings have had only one test against measurement (Sakano et al., arXiv:1205.3005)."}, "notes": ["The bands, and so the gap, were made self-consistent with spin–orbit coupling, with no atom moved.", "Coordinates of k are in the reciprocal axes of the conventional cell.", "The remaining notes are on the crystal's structure and ground state.", "The gap in r²SCAN is typically 20 to 30% too narrow, by our tests."], "values": {"r²SCAN_gap_without_the_coupling_eV": 1.98, "r²SCAN_gap_with_the_coupling_eV": 1.91, "valence_top_at": "near k = (0.25, 0.5, −0.04)", "conduction_bottom_at": "near k = (0.08, 0.49, 0.48)", "valence_spin_splitting_meV": 6, "valence_spin_splitting_coefficient_α_eV_Å": 0.07, "conduction_spin_splitting_meV": 5}, "structure": {"cell": {"a": 18.259, "b": 4.041, "c": 6.92, "beta": 97.52}, "sites": [["La", "4c", 0.2437, 0, 0.751], ["Bi", "4c", 0.0774, 0.5328, 0.8745], ["Bi", "4c", 0.0857, 0.997, 0.347], ["O", "2a", 0, 0.9271, 0], ["O", "4c", 0.1024, 0.9452, 0.6813], ["O", "4c", 0.1066, 0.5106, 0.2102], ["O", "4c", 0.1959, 0.4992, 0.9106], ["O", "4c", 0.2016, 0.0071, 0.3874]], "relaxed_in": "r²SCAN", "starting_structure": "a calculated one from the Alexandria database"}, "ground_state": {"method": "r²SCAN", "program": "dft", "energy_above_hull_meV_per_atom": 58, "magnetic_order": "none"}, "notes_on_the_results": {"notes": ["Without the coupling, neither edge is a threefold level that lies clear of the other bands, so no split-off energy is given.", "Spins at the valence edge: the band's two branches lie 5.9 meV apart. The edge lies 0.099 Å⁻¹ from the zone-boundary point k = (0.5, 0.5, 0), where time reversal makes them meet, and 1.6 meV higher than the band there. Near that point they part by 2αk, with a linear coefficient α of 0.07 eV Å roughly across [3 3 1] and next to nothing along it. The spins mix Rashba's pattern with a radial one. Their component along any one axis makes up at most 73% of their squared length, with each direction of k weighted by its splitting squared. By the same measure, Rashba's pattern makes up 28%. The points that are equivalent to it, or nearly, have other axes, and over them all the share is 69%.", "Spins at the conduction edge: the band's two branches lie 5.2 meV apart. The edge lies 0.150 Å⁻¹ from the zone-boundary point k = (0.5, 0.5, −0.5), where time reversal makes them meet, and 3.0 meV lower than the band there. Near that point they part by 2αk, with α of 0.11 eV Å along [0 1 1] and next to nothing across it. But the edge lies in a direction in which they part far less, so it has been moved by something else, and no linear coefficient describes it."]}, "run_times": {"this_property": ["r²SCAN+SOC single point with band energies (15 atoms, 36 k-points, with a search for the band edges over many further k-points): 80 s on 16 vCPUs (AMD EPYC)."]}}